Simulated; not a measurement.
{"title": "Selective deposition: RuO₄ [ruthenium tetroxide] on a layer of the inhibitor benzaldehyde on bare TiN(100)", "layer": {"each_molecule_binds_by": "benzaldehyde → benzaldehyde*", "molecules_in_the_full_cell": 4, "molecules_per_nm2": 2.2, "note": "The layer is taken as given here, whether or not it would form and last at a process's temperature."}, "notation": "A star marks what is bound to the surface, and an inhibitor's group is written as its formula in square brackets.", "series": [{"series": "Selective deposition: RuO₄ [ruthenium tetroxide] on a layer of benzaldehyde on each surface", "what_changes": "the surface"}, {"series": "Selective deposition: each precursor on a layer of benzaldehyde on bare TiN(100)", "what_changes": "the precursor"}, {"series": "Selective deposition: RuO₄ [ruthenium tetroxide] on a layer of each inhibitor on bare TiN(100)", "what_changes": "the inhibitor"}], "method": {"slab": "The slab was cut from the bulk crystal, with 4 atomic layers. The lowest 2 are held at the bulk's places. Its pattern was then repeated in a wider cell. Learned potentials proposed the layer's packing. For this record DFT relaxed all but the 80 held atoms of the slab's 216 (Ti₈₀C₂₈H₂₄N₈₀O₄), in a periodic cell of 13.36 by 13.36 Å at 90° (1.78 nm²) that is 27.5 Å high. Those atoms and that height are the full layer's.", "dft": "Plane-wave PAW DFT, with a cutoff of 540 eV (around which the plane waves fade out), a 2×2 mesh of k-points shifted from Γ by 0.5 and 0.5 of a step, Gaussian smearing of 0.2 eV and a dipole correction. Each gas is one molecule in a box, at the same cutoff. Structures were converged on r²SCAN+rVV10's own forces, to 0.05 eV/Å, or at worst 0.1, unless a doubt says otherwise, by our optimiser, in which a learned potential only chooses the next point. Each energy is then a single point with a search for lower electronic states, magnetic ones included. The values in optB88-vdW and rev-vdW-DF2 are such single points on r²SCAN+rVV10's structures, and not those methods' own minima or saddles.", "search": "The structures were proposed by the potential PET-MAD (PET-MAD-S 1.6, learned from r²SCAN without spin), with D3(BJ) added. For binding, the whole precursor was dropped on the layer from up to 26 starts, and the lowest were briefly annealed with the layer. A reaction's own start counts as bound too, unless the potential's way in to it has a hump that would hinder it. A lower start behind such a hump is noted, or listed as a reaction if it binds by over 1.8 eV. Each search's energies count from the lowest, in DFT, of a few forms of the layer alone, among them any lower one that it had itself made. These reactions were searched, unless a note says otherwise: the sort that is fastest on the clean face and up to two others, at the roomiest places that the layer leaves, and the likeliest of a few sorts of attack on the inhibitor. For each, the precursor was lowered into the layer from up to 26 starts, held with its bonds half made, and annealed. The lowest structures were climbed to saddles, or scanned along those bonds. Where the top was low, the precursor was also drawn back out by stages, to look for a higher point on its way in. DFT then converged the best path's top and its products, but didn't follow the path between them. A saddle has a negative curvature in DFT along the reacting bonds, and may have soft unstable motions besides. Where none was reached, the top is a structure that springs held, without the springs' energy, which can lie above or below the true saddle. Where the way in has a top too, the values are for the one whose free energy at 500 K is estimated to be higher, and each rate takes whichever is higher by its own method and temperature. A second learned potential also annealed some of the best structures, and its structure is used where DFT found that clearly lower. A lower pose or path, or another reaction altogether, may exist.", "warnings": "The optimiser's points go through the program's interface for dynamics, which can warn of a trajectory's energy whenever the search jumps to an unrelated structure. A real change of electronic state at a given structure shows against its single point, and is then listed as a doubt.", "states": "All of these are r²SCAN+rVV10's, unless a key names another method. An atom's number is its place in the cell, and a bonded neighbour is any atom within about 1.3 times the sum of the covalent radii, which at a saddle can be a mere contact. Energies count from the surface before the step, with any arriving gas far away. Atoms' moments are Hirshfeld's. The dipole is the whole cell's, and is positive where its positive end is on top. The room above a site is the mean distance to the inhibitors' nearest heavy atom from points 1.5, 3 and 4.5 Å above it, each counted up to 6 Å. Positions are those of the precursor and the atoms that hold it, with the vacuum along +z.", "rates": "Rates are by transition-state theory, from each named method's energies on r²SCAN+rVV10's structures, with a value for each temperature. The spread is the range of the methods' logarithms. rev-vdW-DF2 and optB88-vdW are close kin, so their agreement shows little. Gases are ideal, with their translation, rigid rotation, symmetry number and spin. Vibrations from the clean face are r²SCAN+rVV10's harmonic ones for the same sort of state without the inhibitor, so they leave out any entropy that crowding takes. Estimated vibrations come from a rule of ours, which turns a gas's rigid motions into soft vibrations and is fitted to calculated ones, so their prefactors are only typical ones. On 919 calculated states, most of them outside that fit, it misses the free energy's thermal part by 12% on average (about 13-fold in a rate at 280 °C), and by far more with bulky ligands, so it's shifted to match a like calculated state where there is one. Every site is taken to cover 0.2 nm², to match the calculated one, to ignore its neighbours and to trap each molecule that strikes it while it's empty. Desorption follows from that by detailed balance. “At once” marks a constant over kT/h, about 10¹³ s⁻¹, where this theory fails and no spread is given. A reaction's rate is how fast an unreacted site is converted for good, if that were its only reaction. A product can fall back until its by-product leaves, or until a further step uses it up, which is assumed to take a second. Only the time that a site spends unreacted is counted, so a rate can exceed that step's. A reaction with no barrier, whose product lies below the bound molecule, is taken straight from the gas, with no wait as that molecule, so its rate is an upper limit. The rate includes the wait for a molecule, so it can't exceed the collisions, and methods that all reach that limit may still differ on the barrier. Tunnelling, other conformers and a weakly bound molecule's free gliding are left out, so the spread isn't the whole error. These are single steps on an ideal face, and not rates of growth."}, "known_errors": ["This method's transition states missed our check against measurements: r²SCAN+rVV10 put 18 of 19, mostly of small molecules on silicon and metals, lower against the gas than experiments do, and was off by 0.38 eV on average (76% of their mean size, or 3.7 decades in a rate at 250 °C), and rev-vdW-DF2 by 0.30 eV (59%). A second check judged r²SCAN+rVV10's mean errors by pass marks that we fixed beforehand. Its measurements are mostly of small molecules, and its desorptions mostly of weakly bound ones, near 200 K. The 55 free-energy barriers to desorption from metals were 22% off, mostly too high, which passes, but is no better than guessing one value for all (rev-vdW-DF2 was 30% off, mostly too low, and misses). Without Au and Ag r²SCAN+rVV10's error is 32%, which would miss. The 31 on bare oxides and graphite were 18% off, which passes (rev-vdW-DF2 was 29% off, and misses). The 20 prefactors of desorption were 1.5 decades off, mostly too high, which only just passes, but is no better than guessing one value for all. The 16 free-energy barriers to a first reaction on metals were 26% off, mostly too low, which misses (rev-vdW-DF2 was 26% off, mostly too low, and misses). The 14 free-energy barriers to a layer's decomposition on metals were 51% off, mostly too high, which misses, and is no better than guessing one value for all (rev-vdW-DF2 was 50% off, and misses). The worst was four times too high, in a perfect layer that left its fragments no free site, and 3 more layers gave no value. The 10 chances that a precursor reacts at a collision were 4.2 decades off, too high in 8, which misses, and is no better than guessing one value for all (rev-vdW-DF2 was 4.0 decades off, too high in 8, and misses). About half of those references are our estimates from the dose that saturates a face, whereas the calculation is for its best site. The 12 chances that H₂ or CH₄ reacts at a collision with a metal were 1.6 decades off, too high in 12, which passes (rev-vdW-DF2 was 1.0 decades off, too high in 10, and passes). The 43 full layers' densities were 27% off, which misses. On metals the outcome was right for 42 of 43 molecules that react on heating, and 18 of 27 that leave whole, which misses. Another 5 of its slowest cases hadn't ended. No rate was checked for a precursor of Mo, Ru or Hf, on a native oxide, or for any precursor on a layer.", "The layer is one packing in a small periodic cell, on an ideal slab, and a missing molecule repeats in every cell. A real layer has a range of gaps, and boundaries and dirt, and can spread aside to make room. A co-reactant can also change it, as by hydrolysing a silane's remaining ligands. So these numbers don't say whether a real film grows. No barrier in a layer has been checked against a measurement.", "Forty cases on layers were searched again, from another seed and with twice the effort. In r²SCAN+rVV10, 76 bound states moved by 0.06 eV on average (5% of the binding), and three were lower by 0.2 to 0.9 eV. 126 reactions' tops moved by 0.15 eV (13% of their mean distance from the gas's level): 12 were lower by 0.2 to 1.3 eV, and 14 higher by 0.2 to 1.0. So the fastest rate at 250 °C moved over a hundredfold on 17 of 75 faces. Both searches share their potentials and their rules for sites, and can miss the same path.", "Outside the rates, energies are electronic ones, extrapolated to no smearing, with no zero-point, thermal or entropy terms and no spin–orbit coupling. They hold for this slab and coverage, and the slab's size wasn't varied for this case.", "These are calculated steps on ideal slabs, and no forecast of whether or where a film grows, even where the methods agree. A rule that we built on such steps called 22 of 50 published cases of selective deposition rightly (44%), where always saying “no selectivity” gets 25."], "on_the_full_layer": {"the_layer_alone": {"room_above_the_roomiest_site_Å": 2.4, "moments_muB": {"cell": 1.83}, "work_function_eV": 3.71, "dipole_e_Å": -1.19}, "binding": {"value": {"quantity": "adsorption energy of the whole precursor, which is negative where it binds", "eV": {"r²SCAN+rVV10": -6.34, "optB88-vdW": -5.79, "rev-vdW-DF2": -5.41}, "agreement": "The slab's 3 methods with dispersion agree on the sign, and span 0.93 eV, or 15% of r²SCAN+rVV10's value."}, "held_by": "bonding of its O to the face's Ti and bonding of its Ru to the face's Ti", "shortest_distances_Å": {"its O to the face's Ti": 1.76}, "height_of_its_Ru_above_the_undisturbed_layer's_highest_heavy_atom_Å": -1.3, "bader_charge_of_the_bound_molecule_e": -2.0, "notes": ["In optB88-vdW the atoms' moments differ much from r²SCAN+rVV10's in the bound precursor.", "In rev-vdW-DF2 the atoms' moments differ much from r²SCAN+rVV10's in the bound precursor."]}, "reactions": [{"sort": "scission of its Ru–O bond", "equation": "RuO₄ → RuO₃* + O*", "outcome": "Its products didn't keep their bonds as DFT relaxed them."}, {"sort": "the reaction of a pose as DFT relaxed it", "equation": "RuO₄ → its products* (C–O formed and Ru–O parted)", "outcome": "A pose that the learned potential had reached from the gas, with springs keeping the precursor whole, reacted as DFT relaxed it. No barrier before that pose was searched for.", "values": [{"quantity": "reaction energy with all the products on the surface, from the layer and the gas apart", "eV": {"r²SCAN+rVV10": -8.78, "optB88-vdW": -7.91, "rev-vdW-DF2": -7.58}, "agreement": "The slab's 3 methods with dispersion agree on the sign, and span 1.20 eV, or 14% of r²SCAN+rVV10's value."}], "states": [{"state": "the products on the surface", "energy_eV": -8.78, "height_of_its_Ru_above_the_undisturbed_layer's_highest_heavy_atom_Å": -1.8, "bonded_neighbours_Å": {"Ru217": "N159 2.02, O221 2.04, O218 2.04, O220 2.08, O219 2.11"}, "bader_charges_e": {"Ru217": 1.2}, "moments_muB": {"cell": 0.6, "Ru217": -0.01}, "work_function_eV": 3.68, "dipole_e_Å": -1.17}], "positions_Å": {"the products on the surface": "Ti123 -1.36 9.35 12.44; Ti124 1.32 10.74 12.65; Ti128 -0.07 6.63 12.68; Ti129 2.72 8.00 12.66; N159 0.66 8.68 12.30; C190 -2.19 10.51 15.12; Ru217 0.41 8.89 14.29; O218 1.14 10.79 14.40; O219 -1.61 9.48 14.34; O220 -0.14 6.89 14.40; O221 2.31 8.16 14.34"}}], "not_searched": ["No further reaction was searched, since in the learned potential the precursor reacts freely with the face itself."], "note_on_the_rates": "The bound precursor hardly leaves at these temperatures, so its metal is taken up however slowly it then reacts.", "rates": {"celsius": [150, 250, 350], "gas_pressure_Pa": 10, "log10_collisions_with_a_site_per_second": [4.3, 4.3, 4.2], "the_whole_molecule": {"vibrations": "estimated", "entropy_of_adsorption_J_per_mol_K_at_250_C_and_1_bar": -187, "desorption": {"log10_prefactor_per_second_at_250_C": 17.8, "arrhenius_activation_energy_eV_at_250_C": {"r²SCAN+rVV10": 6.32, "rev-vdW-DF2": 5.39, "optB88-vdW": 5.77}, "log10_rate_constant_per_second": {"r²SCAN+rVV10": [-57.5, -43.1, -33.3], "rev-vdW-DF2": [-46.4, -34.1, -25.8], "optB88-vdW": [-50.9, -37.8, -28.9], "spread": [11.1, 9.0, 7.5]}}, "log10_share_of_sites_taken_if_it_did_not_react": {"r²SCAN+rVV10": [0.0, 0.0, 0.0], "rev-vdW-DF2": [0.0, 0.0, 0.0], "optB88-vdW": [0.0, 0.0, 0.0], "spread": [0.0, 0.0, 0.0]}}, "reactions": [{"equation": "RuO₄ → its products* (C–O formed and Ru–O parted)", "note": "No barrier was found on the path to its product, so its rate is an upper limit.", "vibrations": "estimated", "log10_chance_that_a_colliding_molecule_reacts_before_it_leaves": {"r²SCAN+rVV10": [0.0, 0.0, 0.0], "rev-vdW-DF2": [0.0, 0.0, 0.0], "optB88-vdW": [0.0, 0.0, 0.0], "spread": [0.0, 0.0, 0.0]}, "log10_rate_per_site_per_second": {"r²SCAN+rVV10": [4.3, 4.3, 4.2], "rev-vdW-DF2": [4.3, 4.3, 4.2], "optB88-vdW": [4.3, 4.3, 4.2], "spread": [0.0, 0.0, 0.0]}}]}}, "on_the_layer_with_one_molecule_missing": {"doubts": ["Some of these results are doubtful; see the notes after them."], "the_layer_alone": {"room_above_the_roomiest_site_Å": 5.0, "moments_muB": {"cell": 0.91}, "work_function_eV": 3.69, "dipole_e_Å": -1.16}, "binding": {"notes_on_the_results": {"doubts": ["No sound bound state of the whole precursor was found, but a pose reacted as DFT relaxed it."]}}, "reactions": [{"sort": "scission of its Ru–O bond", "equation": "RuO₄ → RuO₃* + O*"}, {"sort": "the reaction of a pose as DFT relaxed it", "equation": "RuO₄ → its products* (Ru–O parted)", "outcome": "A pose that the learned potential had reached from the gas, with springs keeping the precursor whole, reacted as DFT relaxed it. No barrier before that pose was searched for.", "doubts": ["Some of these results are doubtful; see the notes after them."], "values": [{"quantity": "reaction energy with all the products on the surface, from the layer and the gas apart", "eV": {"r²SCAN+rVV10": -8.66, "optB88-vdW": -7.67, "rev-vdW-DF2": -7.21}, "agreement": "The slab's 3 methods with dispersion agree on the sign, and span 1.45 eV, or 17% of r²SCAN+rVV10's value."}], "notes": ["optB88-vdW's values are less sure, since the program warned of the products on the surface and the layer alone (density in vacuum).", "rev-vdW-DF2's values are less sure, since the program warned of the products on the surface and the layer alone (density in vacuum)."], "states": [{"state": "the products on the surface", "energy_eV": -8.66, "height_of_its_Ru_above_the_undisturbed_layer's_highest_heavy_atom_Å": -1.8, "bonded_neighbours_Å": {"Ru203": "N151 1.99, O206 2.03, O204 2.04, O205 2.06, O207 2.06"}, "bader_charges_e": {"Ru203": 1.26}, "moments_muB": {"cell": 0.03, "Ru203": -0.01}, "work_function_eV": 4.09, "dipole_e_Å": -1.58}], "notes_on_the_results": {"doubts": ["The program warned of the electronic state or energy of the products on the surface (density in vacuum)."]}}], "not_searched": ["No further reaction was searched, since in the learned potential the precursor reacts freely with the face itself."], "rates": {"celsius": [150, 250, 350], "gas_pressure_Pa": 10, "log10_collisions_with_a_site_per_second": [4.3, 4.3, 4.2], "reactions": [{"equation": "RuO₄ → RuO₃* + O*"}, {"equation": "RuO₄ → its products* (Ru–O parted)", "note": "No barrier was found on the path to its product, so its rate is an upper limit.", "vibrations": "estimated", "log10_rate_per_site_per_second_if_it_were_the_only_reaction": {"r²SCAN+rVV10": [4.3, 4.3, 4.2], "rev-vdW-DF2": [4.3, 4.3, 4.2], "optB88-vdW": [4.3, 4.3, 4.2], "spread": [0.0, 0.0, 0.0]}}]}, "notes_on_the_results": {"doubts": ["The program warned of the electronic state or energy of the layer alone (density in vacuum)."]}}, "run_times": ["annealing of the layer with the learned potential PET-MAD and D3(BJ), 2 runs (202 to 216 atoms): 539 to 628 s each on 16 vCPUs (AMD EPYC).", "search for the precursor's poses on the layer with the learned potential PET-MAD and D3(BJ), 2 runs (207 to 221 atoms): 1,052 to 1,582 s each on 16 vCPUs (AMD EPYC).", "search for the precursor's reaction in the layer with the learned potential PET-MAD and D3(BJ), 2 runs (207 to 221 atoms): 3,276 to 4,401 s each on 16 vCPUs (AMD EPYC).", "r²SCAN+rVV10 relaxation of a molecule in the DFT code, with the learned potential PET-MAD choosing the steps (5 atoms): 27 s on 8 vCPUs (AMD EPYC).", "r²SCAN+rVV10 single point of a molecule in the DFT code, with a search for lower electronic states (5 atoms): 35 s on 8 vCPUs (AMD EPYC).", "r²SCAN+rVV10 relaxation, with the learned potential PET-MAD choosing the steps, 11 runs (202 to 221 atoms): 876 to 6,879 s each on 32 vCPUs (AMD EPYC, Intel Xeon).", "anneals by molecular dynamics, and relaxations with a learned potential, and not DFT, 3 runs (207 to 221 atoms): 193 to 211 s each on one shared H100.", "r²SCAN+rVV10 single point, with a search for lower electronic states, 9 runs (202 to 221 atoms): 739 to 2,438 s each on 32 vCPUs (AMD EPYC, Intel Xeon).", "r²SCAN+rVV10 search for a saddle in the DFT code, with the learned potential PET-MAD choosing the steps, 3 runs (207 to 221 atoms): 9,573 to 16,575 s each on 32 vCPUs (Intel Xeon).", "rev-vdW-DF2 single point, with a search for lower electronic states, 9 runs (202 to 221 atoms): 330 to 1,163 s each on 32 vCPUs (AMD EPYC, Intel Xeon).", "optB88-vdW single point, with a search for lower electronic states, 9 runs (202 to 221 atoms): 220 to 1,936 s each on 32 vCPUs (AMD EPYC, Intel Xeon).", "rev-vdW-DF2 single point of a molecule in the DFT code, with a search for lower electronic states (5 atoms): 14 s on 8 vCPUs (AMD EPYC).", "optB88-vdW single point of a molecule in the DFT code, with a search for lower electronic states (5 atoms): 13 s on 8 vCPUs (AMD EPYC)."]}